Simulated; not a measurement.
{"formula": "CrTiV2O10", "space_group": "P-4m2", "property": "one free layer's structure and bands, and the energy to peel it off the crystal", "method": {"name": "r²SCAN+rVV10, with HSE06 for the gap that is marked so", "program": "dft", "known_error": "In our tests its exfoliation energies lay within the wide scatter of measurements for three crystals and 35% under the one measurement for a fourth, the gaps of 11 monolayers were on average a fifth narrower than tunnelling spectra give on a substrate (which itself narrows them), and the ionisation energies of three dichalcogenides were within 0.15 eV of the usual values on a substrate, so that with the narrow gaps their affinities came out 0.4 to 0.6 eV too large, while wide-gap BN's ionisation energy was 1.5 eV too small. Those tests were all without HSE06."}, "notes": ["The layer's values leave out spin–orbit coupling.", "The layer was relaxed with about 14 Å of vacuum between its images, keeping its symmetry, and wasn't tested for distortions or unstable vibrations. Its cell is converged to about 0.3% by its stress, with any steps made between relaxations in fixed cells.", "The space group and the ground state are the bulk crystal's, as are the sizes of the errors in the later notes, though their warnings about the method hold for the layer too.", "The remaining notes are on the crystal's structure and ground state.", "The gap in r²SCAN+rVV10 is typically 20 to 30% too narrow, by our tests."], "caution": "Some of these results are doubtful; see the notes after them.", "structure": {"free_layer": {"layer_group_in_its_standard_setting": "p-4m2", "cell": {"a": 6.488, "b": 6.488, "gamma": 90.0}, "columns": ["element", "x", "y", "height_Å"], "atoms": [["Cr", 0.0, 0.0, 0.0], ["Ti", 0.5, 0.5, 0.0], ["V", 0.5, 0.0, -0.514], ["V", 0.0, 0.5, 0.514], ["O", 0.0, 0.5, -1.056], ["O", 0.5, 0.2663, -1.016], ["O", 0.5, 0.7337, -1.016], ["O", 0.2043, 0.0, -0.957], ["O", 0.7957, 0.0, -0.957], ["O", 0.0, 0.2043, 0.957], ["O", 0.0, 0.7957, 0.957], ["O", 0.2663, 0.5, 1.016], ["O", 0.7337, 0.5, 1.016], ["O", 0.5, 0.0, 1.056]], "relaxed_in": "r²SCAN+rVV10"}, "bulk_crystal": {"cell": {"a": 6.54, "c": 4.124}, "sites": [["Cr", "1a", 0, 0, 0], ["Ti", "1b", 0.5, 0.5, 0], ["V", "2g", 0, 0.5, 0.1409], ["O", "2g", 0, 0.5, 0.7561], ["O", "4j", 0.2039, 0, 0.7701], ["O", "4k", 0.2672, 0.5, 0.243]], "relaxed_in": "r²SCAN+rVV10", "starting_structure": "a calculated one from the Materials Project"}}, "values": {"exfoliation_energy_meV_per_Å2": 22.5, "exfoliation_energy_meV_per_atom": 69, "layer_band_gap_eV": 1.72, "layer_gap_is_direct": true, "layer_valence_top_at": "Γ", "layer_conduction_bottom_at": "Γ", "layer_band_gap_hse06_eV": 2.74, "layer_ionisation_energy_eV": 8.24, "layer_electron_affinity_eV": 6.51, "layer_magnetic_order": "none", "layer_thickness_between_outermost_nuclei_Å": 2.11, "layer_strain_when_freed_percent": -0.8, "layer_spacing_in_the_crystal_Å": 4.12, "shortest_contact_between_layers_Å": 2.54}, "ground_state": {"method": "r²SCAN+rVV10", "program": "dft", "energy_above_hull_meV_per_atom": 88, "magnetic_order": "none"}, "notes_on_the_results": {"notes": ["Where the edges lie is less sure than the gap, since other valleys may come close.", "In HSE06, by the DFT code, at the same positions and without spin–orbit coupling, the layer's gap is 2.74 eV, direct or nearly so. The crystal's gap in HSE06 is 2.57 eV.", "The shortest contact between the crystal's layers is V–O, which may be partly a chemical bond, unlike those in the van der Waals crystals of our tests.", "The longer bonds between the layers would make the crystal count as three-dimensional if all were about 0.1 Å shorter, so calling it layered says little about how firmly the layers hold."]}, "run_times": {"this_property": ["r²SCAN+rVV10 single point, 8 runs (14 atoms): from 11 s to 20 s (both of those: 112 k-points) on 4 vCPUs (AMD EPYC), summing to 2.1 min.", "r²SCAN+rVV10 single point, 3 runs (14 atoms, 112 k-points): 9 s each on 16 vCPUs (AMD EPYC), summing to 27 s.", "r²SCAN+rVV10 relaxation in a fixed cell, 3 runs (14 atoms, 16 k-points, cell with vacuum, 6 steps): 20 to 24 s each on 4 vCPUs (AMD EPYC), summing to 65 s.", "r²SCAN+rVV10 single point with band energies (14 atoms, 16 k-points, bands at 30 k-points, cell with vacuum): 8 s on 16 vCPUs (AMD EPYC).", "r²SCAN+rVV10 single point with band energies (14 atoms, 16 k-points, bands at 3 k-points, cell with vacuum): 15 s on 4 vCPUs (AMD EPYC).", "HSE06 single point (14 atoms, 16 k-points, cell with vacuum): 13 s on 32 vCPUs (AMD EPYC).", "HSE06 single point with band energies (14 atoms, 54 k-points, bands at 2 k-points): 15 s on 16 vCPUs (Intel Xeon).", "Together these used 34 vCPU-minutes."]}}